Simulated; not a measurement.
{"formula": "Y2Pd3Pt3", "space_group": "Pmmm", "property": "orbital make-up of the electronic states", "method": {"name": "r²SCAN, with Löwdin's projections of the states", "program": "our DFT code", "known_error": "In our tests on 61 crystals, our DFT code and VASP agreed within 0.05 eV on a centre and 1 point on a share nine times in ten, but another choice of orbitals often changes a share by 10 to 60% of itself, and typically moves a centre by 0.1 eV, or by 0.3 for an early metal's d and 0.7 for a metal's p."}, "notes": ["Our DFT code projects the states on free atoms' orbitals, made orthogonal by Löwdin's method, and our own script averages over energy, so counts and shares are approximate.", "A shell's centre is the mean energy of the middle 80% of its filled states, over all its element's atoms, and its marks are the means around their 10% and 90% points. Its count includes its share of the bonds, so a formally empty shell has one too.", "Energies are from the Fermi level, and states are counted down to −12 eV, or −17 for Y 4d. A shell may have gaps between its marks, so its centre is a mean and needn't be a level. Weight in a distant band can pull a mark far out, and the centre too.", "Densities of states are of both spins, and are converged to about 5%, except beside narrow peaks and in dips. Those at the Fermi level are averaged over about 0.1 eV, so beside a steep edge they take in its tail.", "The rest of the states lies in shells that aren't named, such as most elements' outer s, or in no orbital, as between the atoms. Most metals' empty p shells aren't projected on, so their neighbours' counts and shares take in part of that weight.", "The d shell of Y is wide enough to take in part of the neighbours' states, so its weight in the filled states and at the Fermi level can be too high.", "These states are calculated without spin–orbit coupling, which would split Pt 5d."], "structure": {"cell": {"a": 4.057, "b": 4.086, "c": 8.292}, "sites": [["Y", "2q", 0, 0, 0.2498], ["Pd", "1b", 0.5, 0, 0], ["Pd", "2t", 0.5, 0.5, 0.2491], ["Pt", "1d", 0.5, 0, 0.5], ["Pt", "1e", 0, 0.5, 0], ["Pt", "1g", 0, 0.5, 0.5]], "relaxed_in": "r²SCAN", "starting_structure": "a calculated one from the Alexandria database"}, "values": {"filled_shells": {"Y 4d": {"electrons_per_atom": 2.1, "centre_eV": -3.04, "lower_mark_eV": -4.9, "upper_mark_eV": -0.6}, "Pd 4d": {"electrons_per_atom": 9.3, "centre_eV": -2.63, "lower_mark_eV": -4.3, "upper_mark_eV": -0.9}, "Pt 5d": {"electrons_per_atom": 9.0, "centre_eV": -2.8, "lower_mark_eV": -4.5, "upper_mark_eV": -0.9}}, "states_at_the_fermi_level_per_eV_per_atom": 0.53, "mean_states_per_eV_per_atom_in_ranges_from_the_fermi_level": {"−1.5 to 0 eV": 0.98, "−0.3 to 0 eV": 0.9, "0 to 0.3 eV": 0.36, "0 to 1.5 eV": 0.15}, "shares_at_the_fermi_level_percent": {"Pt 5d": 35, "Pd 4d": 29, "Y 4d": 15, "the rest": 20}, "states_at_the_fermi_level_per_eV_per_atom_of_its_element": {"Y 4d": 0.31, "Pd 4d": 0.41, "Pt 5d": 0.5}}, "ground_state": {"method": "r²SCAN", "program": "our DFT code", "energy_above_hull_meV_per_atom": 0, "magnetic_order": "none"}, "notes_on_the_results": {"notes": ["Within 1.5 eV of the Fermi level the density of states, per eV and atom and averaged over about 0.1 eV, is highest (1.55) at the lower end of that range. Within 1.5 eV of the Fermi level it is lowest (0.049) at +1.30 eV."]}, "run_times": {"this_property": ["Our DFT code, r²SCAN single point with density of states (8 atoms, 405 k-points, 2,048-point k-mesh for the density of states): 30 s on 16 vCPUs (AMD EPYC)."]}}